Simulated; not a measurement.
{"formula": "YIrC", "space_group": "P4_2/mmc", "property": "magnetic moments under pressure", "method": {"name": "r²SCAN, from cells of slightly less and more volume with the shape and atoms relaxed, at 0 K", "program": "dft", "known_error": "In our tests of r²SCAN on three strongly magnetic metals, the net moment's fall with pressure was within 12% of the measured one in two of them, but three times too small in YFe₂, and in 29 crystals whose d ln m/d ln V was 1 or more, another meta-GGA found no magnetic order in half, and typically differed by a factor of two in the rest."}, "notes": ["The values leave out spin–orbit coupling."], "caution": "The crystal's structure or ground state is in some doubt; see the notes after the results.", "structure": {"cell": {"a": 3.824, "c": 6.79}, "sites": [["Y", "2e", 0, 0, 0.25], ["Ir", "2b", 0.5, 0.5, 0], ["C", "2c", 0, 0.5, 0]], "relaxed_in": "r²SCAN", "starting_structure": "a guess, made by putting other elements into another crystal's structure, and relaxing or resizing it with learned potentials"}, "values": {"log_moment_slope_with_log_volume": null, "hydrostatic_bulk_modulus_GPa": 116}, "ground_state": {"method": "r²SCAN", "program": "dft", "energy_above_hull_meV_per_atom": 21, "magnetic_order": "ferromagnetic", "kind_of_order_is_decided_in_this_method": false}, "notes_on_the_results": {"notes": ["With 2% less and more volume (steps of 0.02 in ln V), and the shape and atoms relaxed, in the same magnetic order, the pressure changes by +2.25 and −2.39 GPa, which is a bulk modulus of 116 GPa. Each 1% of volume changes a by 0.07% and c by 0.87%.", "The moments are too weak for a slope, at 0.046 μB per atom. From the squeezed cell to the stretched one, the integral of the spin density's size is 0.000, 0.046 and 0.052 μB per atom.", "The remaining notes are on the crystal's structure and ground state.", "The magnetic order is undecided, since the lowest states are too close to rank with confidence. DFT often gives a metal weak moments that the real one lacks, so this one's may not be real."]}, "run_times": {"this_property": ["r²SCAN relaxation in a fixed cell, 9 runs (6 atoms, 810 k-points, spin-polarised, 1 step): 5 to 12 s each on 16 vCPUs, summing to 73 s."]}}